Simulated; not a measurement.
{"formula": "Cs3Cr2SnCl9", "space_group": "C2", "property": "orbital make-up of the electronic states", "method": {"name": "r²SCAN+U+rVV10 (U = 1 eV on Cr), with Löwdin's projections of the states", "program": "our DFT code", "known_error": "In our tests on eleven compounds of Cr to Ni, VASP's U, which acts on other orbitals than our DFT code's, gave the d states 1 to 9 points more of the valence edge, in one made the lowest empty state another band's, and moved the d states' centre up by up to 0.4 eV and the anion's p down by up to 0.6 in the five where those were compared, while another choice of orbitals often changes a share by 10 to 60% of itself."}, "notes": ["Our DFT code projects the states on free atoms' orbitals, made orthogonal by Löwdin's method, and our own script averages over energy, so counts and shares are approximate.", "A shell's centre is the mean energy of the middle 80% of its filled states, over all its element's atoms, and its marks are the means around their 10% and 90% points. Its count includes its share of the bonds, so a formally empty shell has one too.", "Energies are from the valence-band top, and states are counted down to −17 eV. A shell may have gaps between its marks, so its centre is a mean and needn't be a level. Weight in a distant band can pull a mark far out, and the centre too.", "The U lowers the filled states of the shell that it acts on and raises the empty ones, so these figures depend on its size.", "The shares of the highest filled and the lowest empty state are means over any states that are degenerate with them. Those within 0.3 eV can differ, since a flatter band nearby can outweigh that state.", "The rest of the states lies in shells that aren't named, such as most elements' outer s, or in no orbital, as between the atoms. Most metals' empty p shells aren't projected on, so their neighbours' counts and shares take in part of that weight.", "The empty d shell of Cs isn't projected on, so the other atoms' shares take in part of that weight.", "These states are calculated without spin–orbit coupling, which would split Cs 5p and Sn 5p.", "The remaining notes are on the crystal's structure and ground state.", "In our tests on five chlorides and bromides, the gap in r²SCAN with a U was up to 1.5 eV too narrow.", "r²SCAN+U+rVV10 can choose the wrong magnetic order, or give one to a crystal that really has none.", "With a U, an order of the d orbitals can distort a crystal far more than it really does."], "caution": "The crystal's structure or ground state is in some doubt; see the notes after the results.", "structure": {"cell": {"a": 12.617, "b": 7.442, "c": 9.093, "beta": 92.01}, "sites": [["Cs", "2a", 0, 0, 0], ["Cs", "4c", 0.1671, 0.4988, 0.6693], ["Cr", "4c", 0.165, 0.5001, 0.153], ["Sn", "2b", 0, 0.0014, 0.5], ["Cl", "2a", 0, 0.5047, 0], ["Cl", "4c", 0.0818, 0.7538, 0.3355], ["Cl", "4c", 0.0904, 0.2756, 0.3046], ["Cl", "4c", 0.179, 0.0009, 0.6848], ["Cl", "4c", 0.2417, 0.7308, 0.008]], "relaxed_in": "r²SCAN+U+rVV10 (U = 1 eV on Cr)", "starting_structure": "a calculated one from the Alexandria database"}, "values": {"filled_shells": {"Cs 5p": {"electrons_per_atom": 6.0, "centre_eV": -8.25, "lower_mark_eV": -8.4, "upper_mark_eV": -8.0}, "Cr 3d": {"electrons_per_atom": 4.6, "centre_eV": -2.15, "lower_mark_eV": -4.9, "upper_mark_eV": -0.6}, "Sn 5s": {"electrons_per_atom": 1.9, "centre_eV": -5.57, "lower_mark_eV": -9.4, "upper_mark_eV": -1.4}, "Sn 5p": {"electrons_per_atom": 1.4, "centre_eV": null, "lower_mark_eV": null, "upper_mark_eV": -2.6}, "Cl 3p": {"electrons_per_atom": 5.6, "centre_eV": -3.71, "lower_mark_eV": -5.3, "upper_mark_eV": -2.5}}, "shares_within_0.3_eV_of_the_valence_band_top_percent": {"Cr 3d": 62, "Cl 3p": 22, "Sn 5s": 4, "Sn 5p": 4, "the rest": 7}, "shares_within_0.3_eV_of_the_conduction_band_bottom_percent": {"Cr 3d": 66, "Cl 3p": 13, "Sn 5p": 7, "Sn 5s": 1, "the rest": 12}, "shares_of_the_highest_filled_state_percent": {"Cr 3d": 56, "Cl 3p": 27, "Sn 5p": 6, "Sn 5s": 5, "the rest": 6}, "shares_of_the_lowest_empty_state_percent": {"Cr 3d": 72, "Cl 3p": 9, "Sn 5p": 7, "the rest": 12}, "other_spins_edge_below_the_valence_band_top_eV": 1.37, "other_spins_edge_above_the_conduction_band_bottom_eV": 1.93, "top_and_bottom_have_opposite_spins": false}, "ground_state": {"method": "r²SCAN+U+rVV10", "program": "our DFT code", "energy_above_hull_meV_per_atom": 21, "magnetic_order": "ferromagnetic", "kind_of_order_is_decided_in_this_method": false}, "notes_on_the_results": {"notes": ["Part of Sn 5p lies far down, among the s bands, which pull its lower mark down to −16.0 eV, and can pull its centre too, which comes out at −6.80 eV, so neither is given as a value.", "The highest energy at which Cs 5p holds most of the states is −8.06 eV, with no empty range between that and the next filled states.", "The remaining notes are on the crystal's structure and ground state.", "The crystal's relaxation began in space group P-3m1 with 15 atoms in the primitive cell, and didn't keep that symmetry.", "The magnetic order is undecided, since the lowest states are too close to rank with confidence.", "The electrons with a U may settle in several states, and this is the lowest that a search found in this cell."]}, "run_times": {"this_property": ["Our DFT code, r²SCAN+U+rVV10 single point with density of states (30 atoms, 5×5×5 k-mesh, 9×9×9 k-mesh for the density of states, spin-polarised): 32 min on 16 vCPUs (Intel Xeon)."]}}